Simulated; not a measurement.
{"formula": "Mn4CuZnN2", "space_group": "Amm2", "property": "Bader charges", "method": {"name": "r²SCAN, with Bader's analysis of the density", "program": "our DFT code", "known_error": "In our tests on over 100 crystals, our DFT code's and VASP's mean charges of an element differed by 0.01 e in the median, and by about 0.3 e at most, in perchlorates, where our DFT code's match a calculation with all the electrons."}, "notes": ["Sites are numbered by element in the order of the structure's list, and are given only where an element's atoms differ by 0.05 e or more.", "A Bader charge is not an oxidation state: in a salt it's usually smaller, and in an alloy it also counts how the atoms share the space.", "Our own script averages the atoms' charges, and gives any maximum of the density on a bond between two like atoms of a non-metal or metalloid to those atoms.", "Electrons between the atoms, as in an electride, count as an atom's unless the density has a maximum there.", "The remaining notes are on the crystal's structure and ground state.", "r²SCAN can give a metal moments that are too large, or that the real one lacks, and can choose the wrong order.", "r²SCAN's large moments on Mn made several metals' volumes over 5% too large in our tests."], "structure": {"cell": {"a": 13.018, "b": 2.958, "c": 4.808}, "sites": [["Mn", "4c", 0.1577, 0, 0], ["Mn", "4c", 0.336, 0, 0.3287], ["Cu", "2a", 0, 0, 0.3413], ["Zn", "2b", 0.5, 0, 0.9829], ["N", "4c", 0.2477, 0, 0.6617]], "relaxed_in": "r²SCAN", "starting_structure": "a calculated one from the Open Quantum Materials Database"}, "values": {"mean_charges_e": {"Mn": 0.94, "Cu": -0.39, "Zn": -0.25, "N": -1.56}, "charges_of_unlike_sites_e": {"Mn1": 0.97, "Mn2": 0.91}, "mean_basin_volumes_Å3": {"Mn": 10.5, "Cu": 15.3, "Zn": 15.7, "N": 9.8}}, "ground_state": {"method": "r²SCAN", "program": "our DFT code", "energy_above_hull_meV_per_atom": 71, "magnetic_order": "antiferromagnetic"}, "notes_on_the_results": {"notes": ["The remaining notes are on the crystal's structure and ground state.", "The crystal's relaxation began in space group P-6m2 with 8 atoms in the primitive cell, and didn't keep that symmetry."]}, "run_times": {"this_property": ["Our DFT code, r²SCAN single point with Bader charges (16 atoms, 468 k-points, spin-polarised): 97 s on 16 vCPUs (Intel Xeon)."]}}